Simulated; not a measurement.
{"formula": "Rb2PtI4", "space_group": "I4/mmm", "property": "effective masses", "method": {"name": "r²SCAN+rVV10 without spin–orbit coupling or phonons, as the bare bands' conductivity masses, averaged over each edge's carriers at 300 K", "program": "The DFT code and BoltzTraP2 26.3.1", "known_error": "In our tests against HSE06 with spin–orbit coupling, r²SCAN's mean masses were 8% off for the electrons of 12 semiconductors and 13% off for the holes of nine, which were mostly too light."}, "notes": ["A carrier's mass is the harmonic mean over directions.", "The distance to the next band is the least at one k-point, among the states within 0.1 eV of the edge.", "Spin–orbit coupling on its heavy atoms can change the masses markedly.", "Values are capped at 50 mₑ. A heavier mass is only rough, and the interpolation's noise can make it far too light.", "Coordinates of k are in the reciprocal axes of the conventional cell.", "The remaining notes are on the crystal's structure and ground state.", "In our tests on compounds of Rh, Ir, Pd, Pt or Au with oxygen or a halogen, the gap in r²SCAN+rVV10 was typically 30 to 50% narrower than HSE06's, which may itself be too wide.", "With spin–orbit coupling a gap in r²SCAN+rVV10 is usually too narrow, so it needn't be nearer the real one than the gap without."], "caution": "Some of these results are doubtful; see the notes after them.", "values": {"electron_mass_mₑ": 0.66, "electron_masses_by_direction_mₑ": {"in the ab plane": 0.44, "along c": "over 50"}, "electron_density_of_states_mass_mₑ": 2.0, "effective_density_of_conduction_states_at_300_K_per_cm3": 7e+19, "conduction_bottom_at": "zone-boundary point k = (0.5, 0.5, 0.5)", "distance_to_the_next_conduction_band_eV": 3.16, "hole_mass_mₑ": 2.6, "hole_masses_by_direction_mₑ": {"in the ab plane": 4.6, "along c": 1.4}, "hole_density_of_states_mass_mₑ": 4.4, "effective_density_of_valence_states_at_300_K_per_cm3": 2.3e+20, "valence_top_at": "zone-boundary point k = (0.5, 0.5, 0)", "distance_to_the_next_valence_band_eV": 0.0}, "structure": {"cell": {"a": 8.027, "c": 9.54}, "sites": [["Rb", "4d", 0, 0.5, 0.25], ["Pt", "2a", 0, 0, 0], ["I", "8h", 0.2316, 0.2316, 0]], "relaxed_in": "r²SCAN+rVV10", "starting_structure": "a calculated one from the Alexandria database"}, "ground_state": {"method": "r²SCAN+rVV10", "program": "dft", "energy_above_hull_meV_per_atom": 46, "magnetic_order": "none"}, "notes_on_the_results": {"notes": ["Electrons, whose edge lies at the zone-boundary point k = (0.5, 0.5, 0.5): 0.44 mₑ in the ab plane and 52 along c, with a harmonic mean of 0.66. Their density-of-states mass, with all bands and valleys, is 1.99 mₑ. At the edge's own wavevector, the next band lies 3.61 eV higher. Among the states within 0.1 eV of the edge, that vertical distance falls to about 3.16 eV.", "HSE06 puts the valence top at Γ, so the holes' masses may differ from these."]}, "run_times": {"this_property": ["r²SCAN+rVV10 single point with band energies, 2 runs (7 atoms, 3×3×3 k-mesh): 7 s (bands at 27 k-points) and 7 s (bands at 36 k-points) on 4 vCPUs (AMD EPYC).", "r²SCAN+rVV10 single point with band energies, 4 runs (7 atoms, 3×3×3 k-mesh): from 5 s (bands at 150 k-points) to 21 s (bands at 320 k-points) on 16 vCPUs, summing to 54 s.", "BoltzTraP2, band interpolation and Boltzmann transport (7 atoms, 4 bands, 438 irreducible k-points): 11 s on 4 vCPUs (AMD EPYC).", "Together these used 16 vCPU-minutes."]}}